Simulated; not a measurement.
{"formula": "Fr2GeB4O9", "space_group": "C2", "property": "refractive index and optical absorption", "method": {"name": "r²SCAN by independent particles, moved to HSE06's gap, without excitons, local fields, phonons or spin–orbit coupling", "program": "dft", "known_error": "In our tests on 54 crystals with direct gaps over 1.2 eV, it missed the refractive index measured below the gap by 3% on average, while Abbe numbers were about a quarter too high, and absorption near the edge was often only half the measured."}, "notes": ["The remaining notes are on the crystal's structure and ground state.", "Nearly all the compounds of Fr from which the hull is built are copies of like elements' compounds, so a missing competing phase is likelier than usual.", "The gap in r²SCAN is typically 20 to 30% too narrow, by our tests."], "values": {"refractive_index_at_long_wavelengths": 1.63, "electronic_permittivity": 2.65, "refractive_index_at_589_nm": 1.64, "refractive_index_at_589_nm_by_polarisation": {"along b": 1.63, "nearly perpendicular to the bc plane": 1.64, "at 3° from c": 1.66}, "birefringence_at_long_wavelengths": 0.027, "birefringence_at_589_nm": 0.028, "abbe_number": 71, "onset_of_direct_absorption_at_1_per_μm_eV": 6.72, "onset_above_band_gap_eV": 0.91, "onset_of_direct_absorption_at_10_per_μm_eV": 7.73, "direct_absorption_at_589_nm_per_μm": 0, "efficiency_of_an_ideal_solar_cell_0.5_μm_thick_by_direct_absorption_percent": 0.0}, "structure": {"cell": {"a": 9.575, "b": 10.052, "c": 6.835, "beta": 133.55}, "sites": [["Fr", "2a", 0, 0, 0], ["Fr", "2b", 0, 0.2716, 0.5], ["Ge", "2a", 0, 0.5145, 0], ["B", "4c", 0.0587, 0.6744, 0.393], ["B", "4c", 0.218, 0.8131, 0.7973], ["O", "2b", 0, 0.5931, 0.5], ["O", "4c", 0.1064, 0.7583, 0.8333], ["O", "4c", 0.1372, 0.5993, 0.3042], ["O", "4c", 0.1642, 0.4157, 0.0257], ["O", "4c", 0.2165, 0.7702, 0.6074]], "relaxed_in": "r²SCAN", "starting_structure": "a guess, made by putting other elements into another crystal's structure, with its cell estimated from like compounds, by learned potentials and a fit to DFT's volumes"}, "ground_state": {"method": "r²SCAN", "program": "dft", "energy_above_hull_meV_per_atom": 0, "magnetic_order": "none"}, "notes_on_the_results": {"notes": ["Every transition is moved up by 1.08 eV, which makes the least direct gap 5.81 eV, as in HSE06. That is also its band gap.", "The transition across r²SCAN's least direct gap, at Γ, is weak: its Kane energy 2|p|²/m is 0.31 eV, as a mean over polarisations. The first transition at that point whose mean Kane energy is 1 eV or more lies 0.91 eV higher.", "Direct absorption that is under 1 per μm, but can still matter in a thick piece, begins at the least direct gap of 5.81 eV.", "Some polarisation reaches 1 per μm at 5.97 eV, and at 6.92 eV all of them do, a spread of 0.95 eV. The first polarisation lies at 61° from a and the last at 12° from c, 84° apart.", "Up to 13 eV, the mean ε₂, smoothed by 0.1 eV, has peaks of 1.8 at 9.1 eV and 2.2 at 10.5 eV.", "The onsets share the error of HSE06's gap. In our tests on crystals other than halides to which it gave 4 to 6 eV, HSE06 missed 14 measured band gaps by 0.4 eV on average, nearly always too narrow, and 28 edges of absorption by as much, either way."]}, "run_times": {"this_property": ["HSE06 single point with band energies (16 atoms, 3×3×3 k-mesh, bands at 5 k-points): 16 s on 16 vCPUs (AMD EPYC).", "r²SCAN single point with independent-particle optics, 2 runs (16 atoms, 4×4×4 k-mesh): 69 s (1 k-point for the optics, 32 empty bands) and 11 min (51 empty bands, k·p interpolation between the k-points) on 4 vCPUs (Intel Xeon).", "Together these used 54 vCPU-minutes."]}}